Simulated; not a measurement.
{"compound": "Gd(C14H26NO2)3", "formula": "C42H78GdN3O6", "g_per_mol": 878.4, "ligands_with_charges_guessed_from_their_bond_lengths": {"C14H26NO2": "COCCN=C(C=C([O-])C(C)(C)C)C(C)(C)C, bound 1 by 1 O, 2 by 1 N and 2 O in the start"}, "crystal": "This packing is hypothetical. The start is the measured structure of Er(C14H26NO2)3 (at 153 K, Nikki L. Edleman et al., 2002, doi:10.1021/ic020299h; COD 4318580), with its Er replaced by Gd. A real crystal of the compound, if there is one, may pack or join in another way, which would probably make it less volatile. As it's used here, it's in P2_1/c and is made of molecules, with 4 C42H78GdN3O6 in a primitive cell.", "method": "Plane-wave PAW DFT in VASP 6.6.1, at 520 eV, without spin–orbit coupling. rev-vdW-DF2 relaxed the crystal, with its cell and in its starting symmetry unless a mode at Γ proved clearly unstable, and the free molecule. r²SCAN-D4, r²SCAN+rVV10 and, in all but the dearest crystals, PBE0-D4 are single points on those structures. The compound is taken to stay this crystal and to evaporate whole: melting, other crystal forms, the loss of a ligand and decomposition weren't calculated, so a value doesn't show that it can be sublimed. Each molecule is in a cube that keeps it over 9 Å from its images, with a dipole correction. The crystal's k-mesh is 2×1×1 for its energies, in a primitive cell of 10.2×17.3×26.9 Å, and repeats over at least 10.5 Å for its relaxation. PBE0's exact exchange is cut off at 7 Å in both phases. No larger or smaller molecule was tried in the vapour. Its vibrations weren't calculated, so it has no vapour pressure, and the crystal's stability is untested.", "known_errors": ["In a check against measurements, rev-vdW-DF2 met our marks for enthalpies and temperatures, but missed our mark for changes between like compounds. They're mostly halides, carbonyls, cyclopentadienyls and β-diketonates, with no amide or alkoxide. Some vibrations, single points and gases' shapes were redone after its first scores.", "On 69 measured crystals the enthalpy's mean error was 13% in rev-vdW-DF2, 13% in r²SCAN-D4, 19% in r²SCAN+rVV10 and 11% in PBE0-D4, with biases of +8%, +3%, +17% and +3%. Part of that is the measurements', as two of one compound differ by 13% on average, in the 39 that have several. In rev-vdW-DF2 the change between 92 like pairs was off by 14 kJ/mol (81% of its mean size), with the right sign in 40 of the 53 changes of 10 kJ/mol or more.", "On 29, the kelvins at which a measured pressure is reached were off by 8%, 12%, 8% and 12%, in that order of methods, and the pressures by a mean 1.0, 1.6, 1.0 and 1.7 powers of ten. For the 16 metal-organics, hypothetical packings included, log10 of the calculated pressure over the measured one averaged +1.2, +1.9, +0.1 and +2.4, and 9 M(acac)3's entropies of sublimation were 12 to 20% too high, which r²SCAN+rVV10's high enthalpies offset.", "Hypothetical packings were off by 24% in 25 enthalpies and 15% in 6 temperatures, in rev-vdW-DF2. The worst temperature, ZrBr4's, was off by -44%.", "A second DFT program, our DFT code, repeated 44 early crystals' static energies on the same structures. It differed by a mean 1.5% in r²SCAN+rVV10, but was always lower in rev-vdW-DF2: by 4 to 7% for compounds with carbon, and by up to 18% for halides.", "In small crystals, 680 eV (six tested) or finer grids (five) moved the static energies by 0.6% at most. Another 3 Å on the least vacuum and the mesh's least repeat (eleven) moved them by up to 0.3%, or 2% in SbI3. A larger cell for the vibrations moved six crystals' entropies by up to 1.6%, and their lowest optical modes by up to 7%, but in 39 whose first cell had forces of over 0.04 eV/Å it moved the entropy by up to 6%, and in 17 of those a low mode by 10 to 58%. ", "For a random 30 early molecules of over 35 atoms, a longer search of the gas's shapes, from another seed, gained at most 0.6 kJ/mol (0.3% of the static energy). "], "spin": {"net_unpaired_electrons": "0", "about": "No other spin of the crystal's own molecule was calculated. The 4f shell of Gd is held in the core, and isn't counted."}, "sublimation": [{"change": "Gd(C14H26NO2)3, crystal → Gd(C14H26NO2)3, gas", "static_energy_kJ_per_mol": {"rev-vdW-DF2": 190.4, "r²SCAN-D4": 160.4, "r²SCAN+rVV10": 194.1, "PBE0-D4": 151.6, "range": "42.5 kJ/mol, 24% of their mean size"}, "enthalpy_at_298_K_kJ_per_mol_guessed_as_2RT_less": {"rev-vdW-DF2": 185.4, "r²SCAN-D4": 155.4, "r²SCAN+rVV10": 189.2, "PBE0-D4": 146.6, "range": "42.6 kJ/mol, 25% of their mean size"}}], "parts_of_the_first_static_energy_kJ_per_mol": {"parting_the_rigid_molecules_in_rev-vdW-DF2": 201.5, "their_relaxing_in_the_gas_in_rev-vdW-DF2": -11.2, "the_D4_term_of_r²SCAN-D4": 125.7, "the_D4_term_of_PBE0-D4": 187.9}, "in_rev-vdW-DF2": {"mean_bonds_Å": {"relaxed_crystal": {"Gd–O": 2.339, "Gd–N": 2.471}, "gas": {"Gd–O": 2.337, "Gd–N": 2.475}}, "crystal": {"density_g_per_cm3": 1.264, "short_contacts_between_molecules_Å": {"H···H": 2.08, "O···H": 2.45, "C···C": 3.32}, "space_group": "P2_1/c", "hall_symbol": "-P 2ybc", "cell_Å_and_degrees": [10.235, 26.913, 17.311, 90.0, 104.478, 90.0], "fractional_sites": "Gd 0.8611 0.6280 0.2857; O 0.6433 0.4475 0.3226; O 0.9956 0.5635 0.3226; O 0.0061 0.6859 0.3458; O 0.7306 0.6962 0.2525; O 0.6599 0.5800 0.3011; O 0.0075 0.6370 0.1903; N 0.9024 0.4682 0.2144; N 0.8278 0.6352 0.4208; N 0.7344 0.6189 0.1437; C 0.1236 0.4946 0.2983; C 0.9118 0.7175 0.4487; C 0.5478 0.6721 0.1448; C 0.0307 0.4761 0.2259; C 0.1041 0.5354 0.3418; C 0.9902 0.7210 0.3940; C 0.6078 0.7011 0.2111; C 0.8463 0.6741 0.4688; C 0.6127 0.6355 0.1073; C 0.5474 0.4098 0.3253; C 0.5433 0.5604 0.2446; C 0.1306 0.6641 0.1993; C 0.1703 0.4120 0.1806; C 0.1952 0.5014 0.1444; C 0.9863 0.4539 0.0791; C 0.1465 0.5575 0.4862; C 0.2646 0.6044 0.3985; C 0.3334 0.5175 0.4389; C 0.0344 0.7868 0.3025; C 0.2229 0.7524 0.4112; C 0.0524 0.8099 0.4447; C 0.6165 0.7871 0.2688; C 0.3954 0.7568 0.1843; C 0.4970 0.7179 0.3186; C 0.6566 0.6610 0.5403; C 0.8200 0.7279 0.5878; C 0.9029 0.6415 0.6105; C 0.5337 0.5599 0.0163; C 0.5910 0.6427 0.9591; C 0.3825 0.6309 0.0043; C 0.8384 0.4732 0.2795; C 0.7240 0.4356 0.2685; C 0.7803 0.5866 0.4389; C 0.8243 0.5922 0.1046; C 0.6461 0.5741 0.3819; C 0.9475 0.6245 0.1083; C 0.0947 0.4615 0.1572; C 0.2125 0.5529 0.4156; C 0.0734 0.7680 0.3893; C 0.5272 0.7410 0.2432; C 0.8062 0.6755 0.5501; C 0.5333 0.6172 0.0233; H 0.2240 0.4778 0.3135; H 0.9114 0.7501 0.4852; H 0.4440 0.6811 0.1157; H 0.4859 0.4229 0.3651; H 0.5977 0.3746 0.3490; H 0.4807 0.4026 0.2653; H 0.5264 0.5218 0.2610; H 0.5651 0.5615 0.1859; H 0.4539 0.5835 0.2442; H 0.2069 0.6408 0.1812; H 0.1650 0.6745 0.2623; H 0.1124 0.6980 0.1620; H 0.2489 0.4154 0.2369; H 0.2199 0.4002 0.1339; H 0.0996 0.3826 0.1880; H 0.2371 0.4911 0.0936; H 0.2796 0.5058 0.1976; H 0.1453 0.5378 0.1311; H 0.9307 0.4886 0.0595; H 0.9122 0.4259 0.0862; H 0.0344 0.4419 0.0319; H 0.0674 0.5862 0.4739; H 0.2224 0.5676 0.5412; H 0.1007 0.5220 0.4975; H 0.1824 0.6317 0.3852; H 0.3111 0.6026 0.3474; H 0.3420 0.6176 0.4511; H 0.4037 0.5310 0.4940; H 0.3894 0.5155 0.3923; H 0.3022 0.4796 0.4501; H 0.0528 0.7581 0.2613; H 0.0940 0.8202 0.2964; H 0.9265 0.7966 0.2842; H 0.2385 0.7202 0.3757; H 0.2572 0.7423 0.4749; H 0.2860 0.7832 0.3992; H 0.1110 0.8428 0.4358; H 0.0866 0.7990 0.5080; H 0.9456 0.8212 0.4323; H 0.6442 0.8045 0.2175; H 0.7099 0.7771 0.3133; H 0.5612 0.8149 0.2951; H 0.4145 0.7729 0.1296; H 0.3437 0.7851 0.2121; H 0.3251 0.7255 0.1668; H 0.5919 0.7059 0.3600; H 0.4298 0.6854 0.3034; H 0.4476 0.7454 0.3490; H 0.6307 0.6659 0.5979; H 0.6320 0.6225 0.5215; H 0.5898 0.6855 0.4966; H 0.7873 0.7267 0.6437; H 0.7562 0.7555 0.5486; H 0.9252 0.7410 0.6031; H 0.8772 0.6431 0.6687; H 0.9006 0.6022 0.5929; H 0.0077 0.6547 0.6194; H 0.4736 0.5436 0.0546; H 0.6330 0.5420 0.0321; H 0.4838 0.5494 0.9543; H 0.5344 0.6304 0.8993; H 0.6984 0.6349 0.9648; H 0.5799 0.6834 0.9622; H 0.3318 0.6148 0.9458; H 0.3658 0.6712 0.0006; H 0.3330 0.6155 0.0487; H 0.9099 0.4683 0.3389; H 0.7952 0.5108 0.2798; H 0.6614 0.4368 0.2059; H 0.7646 0.3972 0.2802; H 0.7710 0.5816 0.5001; H 0.8546 0.5587 0.4297; H 0.7826 0.5829 0.0414; H 0.8567 0.5568 0.1365; H 0.6189 0.5351 0.3900; H 0.5645 0.5990 0.3900; H 0.9181 0.6592 0.0741; H 0.0226 0.6046 0.0835"}, "gas": {"Gd(C14H26NO2)3": {"search": "The learned potential OrbMol-v2 relaxed 40 shaken starts, with any groups turned, and no other isomer tried. DFT relaxed the shape that it has in the crystal's start, and the potential's lowest. They ended within 0.3 kJ/mol.", "ligand_atoms_at_bonding_distance": "Gd has 2 N and 5 O", "dipole_D": 2.97, "structure_Å": "Gd 0.326 -0.088 0.237; O -4.072 1.945 -2.293; O -1.558 -1.244 0.210; O 1.182 -0.771 2.169; O 2.102 1.301 0.233; O -0.816 1.867 -0.820; O 1.256 -2.334 -0.349; N -2.864 -1.483 -2.688; N -0.642 1.431 1.912; N 1.323 -0.179 -2.043; C -3.091 -2.840 -0.645; C 1.042 1.143 3.581; C 2.722 1.756 -2.015; C -2.881 -2.621 -2.071; C -2.467 -2.181 0.387; C 1.619 -0.047 3.157; C 2.678 2.042 -0.649; C -0.150 1.772 3.087; C 2.170 0.617 -2.679; C -4.736 2.884 -3.124; C -0.682 2.456 -2.125; C 1.726 -3.397 0.486; C -4.187 -4.449 -3.143; C -1.885 -4.955 -2.273; C -2.173 -3.556 -4.326; C -3.036 -1.282 2.658; C -1.447 -3.201 2.429; C -3.895 -3.542 2.034; C 3.928 -0.939 2.858; C 2.360 -1.978 4.536; C 3.404 0.250 4.992; C 4.327 2.868 1.028; C 4.079 4.163 -1.106; C 2.216 4.143 0.574; C -0.988 4.186 3.330; C 0.015 3.112 5.296; C -2.163 2.248 4.541; C 1.319 0.446 -5.072; C 3.380 -0.900 -4.341; C 3.500 1.525 -4.706; C -3.211 -0.273 -1.981; C -3.844 0.701 -2.965; C -1.883 1.924 1.328; C 0.828 -1.459 -2.539; C -1.599 2.705 0.058; C 1.475 -2.586 -1.748; C -2.762 -3.888 -2.950; C -2.729 -2.562 1.859; C 2.825 -0.654 3.898; C 3.342 3.308 -0.071; C -0.819 2.818 4.031; C 2.576 0.411 -4.172; H -3.695 -3.708 -0.380; H 1.500 1.593 4.451; H 3.293 2.449 -2.619; H -4.870 3.805 -2.540; H -5.727 2.508 -3.443; H -4.142 3.112 -4.032; H -1.684 2.679 -2.526; H -0.170 1.724 -2.756; H -0.079 3.379 -2.062; H 1.155 -4.320 0.280; H 1.573 -3.075 1.521; H 2.800 -3.578 0.302; H -4.657 -4.710 -2.182; H -4.156 -5.361 -3.763; H -4.825 -3.708 -3.649; H -1.778 -5.832 -2.932; H -2.310 -5.294 -1.317; H -0.877 -4.560 -2.064; H -1.149 -3.160 -4.234; H -2.773 -2.795 -4.841; H -2.137 -4.469 -4.944; H -2.183 -0.588 2.627; H -3.231 -1.536 3.713; H -3.927 -0.769 2.259; H -0.603 -2.498 2.378; H -1.185 -4.116 1.871; H -1.597 -3.476 3.487; H -4.068 -3.720 3.108; H -3.686 -4.518 1.569; H -4.827 -3.144 1.601; H 3.554 -1.595 2.060; H 4.786 -1.429 3.346; H 4.279 -0.006 2.391; H 1.939 -2.654 3.777; H 1.585 -1.795 5.297; H 3.210 -2.485 5.022; H 4.285 -0.237 5.441; H 2.680 0.433 5.802; H 3.728 1.222 4.587; H 5.137 2.251 0.607; H 3.802 2.280 1.794; H 4.780 3.752 1.507; H 4.903 3.608 -1.582; H 4.514 5.047 -0.612; H 3.401 4.525 -1.896; H 1.671 3.537 1.313; H 1.500 4.496 -0.188; H 2.639 5.028 1.079; H -1.378 4.920 4.054; H -1.674 4.178 2.476; H -0.012 4.552 2.974; H -0.527 3.852 5.906; H 0.999 3.541 5.052; H 0.162 2.215 5.915; H -2.637 2.973 5.223; H -2.883 2.012 3.747; H -1.983 1.318 5.105; H 0.873 1.454 -5.050; H 0.534 -0.265 -4.788; H 1.604 0.235 -6.116; H 3.768 -0.959 -5.371; H 2.800 -1.812 -4.159; H 4.243 -0.905 -3.656; H 3.721 1.317 -5.765; H 4.458 1.564 -4.166; H 3.026 2.517 -4.658; H -3.902 -0.459 -1.131; H -2.314 0.198 -1.545; H -3.171 0.852 -3.835; H -4.803 0.300 -3.350; H -2.509 2.549 1.977; H -2.493 1.045 1.046; H 0.986 -1.667 -3.606; H -0.269 -1.504 -2.380; H -2.546 2.957 -0.452; H -1.023 3.627 0.266; H 2.567 -2.627 -1.932; H 1.027 -3.560 -2.019"}}}, "run_times": ["r²SCAN single point on a molecule, to choose its spin, in VASP (130 atoms): 167 s on 32 vCPUs (AMD EPYC).", "rev-vdW-DF2 relaxation of a crystal and its cell in VASP, 5 runs (520 atoms): 9,728 to 13,651 s each on 32 vCPUs (AMD EPYC, Intel Xeon).", "single points on a crystal, up to r²SCAN+rVV10, in VASP (520 atoms): 5,148 s on 32 vCPUs (Intel Xeon).", "single points on a crystal, up to PBE0, in VASP (520 atoms): 40,787 s on 32 vCPUs (AMD EPYC).", "rev-vdW-DF2 single point on a molecule in its crystal's shape, in VASP (130 atoms): 796 s on 32 vCPUs (AMD EPYC).", "a search of a molecule's shapes, with the learned potential OrbMol-v2 (130 atoms): 1,510 s on 8 vCPUs (AMD EPYC).", "rev-vdW-DF2 relaxation of a molecule in VASP, 2 runs (130 atoms): 4,558 to 4,922 s each on 32 vCPUs (AMD EPYC).", "single points on a molecule, up to r²SCAN+rVV10, in VASP (130 atoms): 908 s on 32 vCPUs (AMD EPYC).", "single points on a molecule, up to PBE0, in VASP (130 atoms): 1,568 s on 32 vCPUs (AMD EPYC)."]}